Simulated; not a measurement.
{"formula": "Rb3La3NpS8", "space_group": "R-3m", "property": "electric field gradients and quadrupole couplings", "method": {"name": "r²SCAN+rVV10", "program": "dft", "known_error": "In our tests on 74 crystals, none a known magnet or with a U, 83 quadrupole couplings lay typically 10% from the measured ones, but small ones can be far off, and in four salts with nearly degenerate d orbitals Fe's Mössbauer splittings were mostly 1.6 to 3 times too large."}, "notes": ["The gradients are for atoms at rest. Vzz is the tensor's principal value of largest size. A coupling is the size of eQVzz/h, for the isotope's tabulated quadrupole moment Q (Stone, IAEA, INDC(NDS)-0833, 2021). A site's number counts its element's sites in the structure's order.", "Spin–orbit coupling is left out, which can move the gradients at and beside Np. In our tests it moved some heavy elements' by next to nothing, and Bi's in Bi₂Se₃ by over half.", "The gradients are those of the magnetic state, whose order, uneven filling of the orbitals or slight distortion can give a site a gradient or an asymmetry that the structure's symmetry forbids. Where it makes a site's atoms differ, the largest is given. An NQR line leaves out the hyperfine field of that order, which would split it.", "The remaining notes are on the crystal's structure and ground state.", "A partly filled 5f shell has several states in r²SCAN, and a calculation can end in one that is up to 0.1 eV per atom above the lowest, with another gap and another ranking of the magnetic orders.", "The ground state's moments on neptunium are the spins alone, without the orbital moments that spin–orbit coupling brings. The real moments on neptunium, and their order, may be quite different, or they may vanish.", "r²SCAN puts the filled 5f levels of neptunium too high and the empty ones too low, so the real gap may be much wider than r²SCAN's.", "r²SCAN+rVV10 can choose the wrong magnetic order, or give one to a crystal that really has none."], "values": {"sites": {"Rb": {"Vzz_1e21_V_per_m2": -4.88, "asymmetry": 0.2, "isotope": "87Rb", "quadrupole_coupling_size_MHz": 15.8, "highest_NQR_line_MHz": 7.93}, "La": {"Vzz_1e21_V_per_m2": 8.12, "asymmetry": 0.21, "Vzz_axis": "at 73° to its shortest bond (to S)", "isotope": "139La", "quadrupole_coupling_size_MHz": 40.5, "highest_NQR_line_MHz": 8.63}, "Np": {"Vzz_1e21_V_per_m2": null}, "S1": {"Vzz_1e21_V_per_m2": 0.95, "asymmetry": 0.0, "isotope": "33S", "quadrupole_coupling_size_MHz": 1.59, "highest_NQR_line_MHz": 0.795}, "S2": {"Vzz_1e21_V_per_m2": -0.63, "asymmetry": 0.78, "isotope": "33S", "quadrupole_coupling_size_MHz": 1.06, "highest_NQR_line_MHz": 0.58}}}, "structure": {"cell": {"a": 8.448, "c": 23.091}, "sites": [["Rb", "9d", 0.5, 0, 0.5], ["La", "9e", 0.5, 0, 0], ["Np", "3a", 0, 0, 0], ["S", "6c", 0, 0, 0.2667], ["S", "18h", 0.1569, 0.8431, 0.0636]], "relaxed_in": "r²SCAN+rVV10", "starting_structure": "a calculated one from the Alexandria database"}, "ground_state": {"method": "r²SCAN+rVV10", "program": "dft", "energy_above_hull_meV_per_atom": 42, "magnetic_order": "antiferromagnetic"}, "notes_on_the_results": {"notes": ["In 10²¹ V/m², Vzz comes out as +1.09 (asymmetry 0.05) at Np. That isn't given as a value, since the f shell may be partly filled, and this calculation can't be relied on for which of its orbitals are filled.", "The remaining notes are on the crystal's structure and ground state.", "The spins lie 8.4 Å or more apart and hardly couple, so they would be paramagnetic at all but the lowest temperatures."]}, "run_times": {"this_property": ["r²SCAN+rVV10 single point with electric field gradients (30 atoms, 54 k-points, spin-polarised): 2.1 min on 16 vCPUs (Intel Xeon)."]}}